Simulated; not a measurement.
{"formula": "Ba2In2O5", "space_group": "C2/m", "property": "electronic permittivity and Born charges", "method": {"name": "HSE06 perturbation theory, with the ions held, on the structure from r²SCAN", "program": "dft", "known_error": "In our tests of HSE06 on 19 crystals without moments, the electronic permittivity was typically 2% from the measured one, and at worst 35% too low."}, "notes": ["The indices and the reflectance, at normal incidence, hold well below the gap and above the vibrations, and the polarisability is by Clausius and Mossotti's relation. A single permittivity is a mean over directions, and the single index and the reflectance follow from the mean electronic permittivity. The principal indices are listed lowest first, and the birefringence is their spread.", "Tensors have x along a and y in the plane of a and b, and a Born tensor is that of the atom at its site's listed position, with a row for each direction of the field. An element's sites are numbered in the structure's order.", "The structure's stability wasn't tested in HSE06.", "The remaining notes are on the crystal's structure and ground state.", "The gap of an oxide of Zn, Cd, In or tetravalent Sn in r²SCAN is often half the real one."], "caution": "The crystal's structure or ground state is in some doubt; see the notes after the results.", "structure": {"cell": {"a": 11.829, "b": 4.347, "c": 6.357, "beta": 108.98}, "sites": [["Ba", "4i", 0.3905, 0, 0.6743], ["In", "4i", 0.1463, 0, 0.8779], ["O", "2a", 0, 0, 0], ["O", "4i", 0.1527, 0, 0.561], ["O", "4i", 0.3348, 0, 0.0669]], "relaxed_in": "r²SCAN", "starting_structure": "a calculated one from the Alexandria database"}, "values": {"electronic_permittivity": 3.83, "refractive_index": 1.96, "principal_refractive_indices": [1.906, 1.966, 1.997], "birefringence": 0.091, "reflectance_below_the_gap": 0.105, "electronic_polarisability_Å3_per_formula_unit": 17.9, "electronic_permittivity_tensor": [[3.96, 0, -0.09], [0, 3.87, 0], [-0.09, 0, 3.66]], "born_charges_e": [{"site": "Ba", "mean": 2.67, "tensor": [[2.48, 0, 0.13], [0, 2.77, 0], [0.09, 0, 2.76]]}, {"site": "In", "mean": 3.14, "tensor": [[3.31, 0, -0.19], [0, 3.43, 0], [-0.19, 0, 2.68]]}, {"site": "O1", "mean": -2.4, "tensor": [[-3.16, 0, 0.52], [0, -2.03, 0], [0.29, 0, -2.0]]}, {"site": "O2", "mean": -2.28, "tensor": [[-2.06, 0, 0.01], [0, -2.26, 0], [0.15, 0, -2.53]]}, {"site": "O3", "mean": -2.32, "tensor": [[-2.15, 0, -0.21], [0, -2.91, 0], [-0.2, 0, -1.91]]}]}, "ground_state": {"method": "r²SCAN", "program": "dft", "energy_above_hull_meV_per_atom": 65, "magnetic_order": "none"}, "notes_on_the_results": {"notes": ["The remaining notes are on the crystal's structure and ground state.", "Another structure of this formula, one from the Materials Project in space group Ima2, lies 63 meV per atom below the crystal."]}, "run_times": {"this_property": ["HSE06 single point (9 atoms, 36 k-points): 10 s on 16 vCPUs (Intel Xeon).", "HSE06 DFPT permittivity and Born charges with their ground state (9 atoms, 36 k-points, further k-points of its own for the field's response): 86 s on 16 vCPUs (Intel Xeon).", "Together these used 26 vCPU-minutes."]}}